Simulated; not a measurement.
{"property": "energy of a planar fault", "host": "GaN", "host_structure": "wurtzite", "fault": "inversion domain boundary of the type IDB* on (1 0 -1 0)", "condition": "+2% of biaxial strain", "series": ["The inversion domain boundary of the type IDB* on (1 0 -1 0) in wurtzite GaN, by biaxial strain"], "definition": "The energy is the excess over the perfect crystal, for each unit of the fault's area. The two elements change places across the boundary, and one side is shifted by c/2, so that as built no like atoms bond. The strain lies in the fault's plane, and the crystal is free along the normal.", "method": "r²SCAN, with plane waves and PAW, in a periodic cell of 88 atoms with no vacuum, and two boundaries in its 60 Å. Its structure was searched for in the unstrained neutral crystal. The learned potential PET-MAD relaxed 4 shaken starts, and 4 in cells doubled in the plane. r²SCAN relaxed the ideal structure, the potential's lowest and a shake of the best, with the atoms and the cell's third vector free. No atom was added or removed. The best was then shaken and relaxed again with the biaxial strain, so a quite different form that this favours would be missed. The plane waves faded out smoothly about a cutoff of 510 eV, with Gaussian smearing of 0.01 eV, and energies are taken to zero width. It was relaxed on 8×5×1 k-points, and its energy is on 14×9×1. The DFT code's search for lower electronic states ran on each final structure, and included magnetic ones. HSE06, PBEsol and LDA repeated it as single points on r²SCAN's structures, at 480, 480 and 480 eV. The structures were scaled by 1.000 for PBEsol and 0.991 for LDA, which brings the pure host to that functional's own volume. HSE06 took the coarser mesh, and its energies add r²SCAN's change from that to the finer one. TASK gave band edges alone. There is no spin–orbit coupling, and no vibration or temperature. Neighbours are listed out to 2.37 Å, or to 1.22 times the nearest one's distance if that is more.", "known_errors": "Boundaries of this sort haven't been checked against measurements. Cells half as long again moved 14 faults' energies by 1.2 mJ/m² (0.5%) on average, and at most by 9 (2.5%). A search with about three times the starts changed none of 19 boundaries drawn at random. The effect of strain or of carriers hasn't been checked against measurements.", "fault_energy_mJ_per_m2": {"r2SCAN": 238, "HSE06": 222, "PBEsol": 238, "LDA": 264}, "agreement": "The methods agree on the sign. They span 42, or 17% of their mean size.", "band_edges": {"about": "These are one-electron levels of the repeated cell, with no exciton. Each shift is from the perfect crystal's edge, aligned by the atoms' potentials midway between faults, and a narrowing over the gap means that the bands overlap. r²SCAN looked for the edges at the crystal's valleys and along lines of the plane's zone, and the other functionals took its best k-points, which are in the cell's first two reciprocal vectors. A share is a level's within 4 Å of a fault's middle, where 27% of the atoms lie. A level that the fault binds weakly or repels depends on the faults' spacing. A shift away from the gap comes from the repetition, and a lone fault has none. Against 12 measured falls of an exciton's energy at stacking faults, HSE06's narrowing had a median error of 23% (0.03 eV). It was within 15% for six of seven faults in 4H-SiC and 78% too large for the (4,1) fault, and 31 to 52% too small in GaN, ZnO and GaAs. Other boundaries' levels weren't checked. Cells half as long again moved five narrowings by 0.02 eV (14%) on average, and more than doubled 3C-SiC's, which is polar.", "HSE06": {"perfect_gap_eV": 2.85, "narrowing_eV": -0.025, "last_filled_level": {"shift_eV": -0.006, "share_near_a_fault": 0.29, "k_in_the_plane": [0.0, 0.0]}, "first_empty_level": {"shift_eV": 0.019, "share_near_a_fault": 0.25, "k_in_the_plane": [0.0, 0.0]}}, "r2SCAN": {"perfect_gap_eV": 2.018, "narrowing_eV": -0.024, "last_filled_level": {"shift_eV": -0.006, "share_near_a_fault": 0.29, "k_in_the_plane": [0.0, 0.0]}, "first_empty_level": {"shift_eV": 0.018, "share_near_a_fault": 0.25, "k_in_the_plane": [0.0, 0.0]}}, "TASK": {"perfect_gap_eV": 2.743, "narrowing_eV": -0.026, "last_filled_level": {"shift_eV": -0.004, "share_near_a_fault": 0.3, "k_in_the_plane": [0.0, 0.0]}, "first_empty_level": {"shift_eV": 0.022, "share_near_a_fault": 0.24, "k_in_the_plane": [0.0, 0.0]}}, "agreement_on_the_narrowing": "The methods agree on the sign. They span 0.002, or 8% of their mean size."}, "at_the_fault_r2SCAN": {"energy_for_each_cell_of_the_plane_meV": 254.8, "area_of_that_cell_ang2": 17.17, "on_the_coarser_mesh_mJ_per_m2": 238, "expansion_along_the_normal_ang": 0.034, "nearest_inequivalent_atoms": [{"element": "Ga", "height_ang": -4.55, "neighbours_ang": "1 N at 1.955, 2 N at 1.963, 1 N at 1.983", "bader_charge_e": 1.66}, {"element": "N", "height_ang": -4.54, "neighbours_ang": "1 Ga at 1.955, 2 Ga at 1.963, 1 Ga at 1.983", "bader_charge_e": -1.66}, {"element": "N", "height_ang": -3.67, "neighbours_ang": "3 Ga at 1.963, 1 Ga at 1.977", "bader_charge_e": -1.66}, {"element": "Ga", "height_ang": -3.66, "neighbours_ang": "3 N at 1.963, 1 N at 1.977", "bader_charge_e": 1.66}, {"element": "Ga", "height_ang": -1.82, "neighbours_ang": "2 N at 1.943, 1 N at 1.963, 1 N at 1.969", "bader_charge_e": 1.67}, {"element": "N", "height_ang": -1.82, "neighbours_ang": "2 Ga at 1.948, 1 Ga at 1.963, 1 Ga at 1.969", "bader_charge_e": -1.66}, {"element": "N", "height_ang": -0.98, "neighbours_ang": "2 Ga at 1.943, 1 Ga at 1.952, 1 Ga at 1.999", "bader_charge_e": -1.67}, {"element": "Ga", "height_ang": -0.97, "neighbours_ang": "3 N at 1.949, 1 N at 1.999", "bader_charge_e": 1.66}]}, "perfect_crystal_r2SCAN": {"space_group": "P6_3mc (186)", "unstrained_cell_to_which_the_indices_refer": {"a_ang": 3.184, "b_ang": 3.184, "c_ang": 5.184, "alpha": 90.0, "beta": 90.0, "gamma": 120.0}, "bulk_modulus_at_fixed_shape_and_sites_GPa": 197, "unstrained_gap_eV": 2.37, "stress_xx_yy_zz_GPa_tension_positive": [7.0, 8.3, 0.0], "atoms": [{"element": "Ga", "neighbours_ang": "1 N at 1.953, 2 N at 1.965, 1 N at 1.981", "bader_charge_e": 1.66}, {"element": "N", "neighbours_ang": "1 Ga at 1.953, 2 Ga at 1.965, 1 Ga at 1.981", "bader_charge_e": -1.66}]}, "structure_r2SCAN": {"space_group": "Pnnm (58)", "cell_ang": [[3.247, 0.0, 0.0], [0.0, 5.288, 0.0], [0.0, 0.0, 60.001]], "atoms_ang": ["Ga 0.001 -0.035 0.879", "N 0.001 3.272 0.892", "Ga 1.624 2.609 1.779", "N 1.624 0.628 1.766", "Ga 1.624 -0.035 3.604", "N 1.624 3.272 3.616", "Ga 0.001 2.609 4.503", "N 0.001 0.628 4.490", "Ga 0.001 -0.035 6.328", "N 0.001 3.272 6.341", "Ga 1.624 2.608 7.226", "N 1.624 0.628 7.214", "Ga 1.624 -0.033 9.054", "N 1.624 3.272 9.065", "Ga 0.001 2.604 9.944", "N 0.001 0.627 9.938", "Ga 0.001 -0.037 11.784", "N 0.001 3.282 11.787", "Ga 1.624 2.620 12.634", "N 1.624 0.620 12.625", "N 1.624 2.672 14.585", "Ga 1.624 0.672 14.576", "N 0.001 0.010 15.423", "Ga 0.001 3.329 15.426", "N 0.001 2.665 17.273", "Ga 0.001 0.687 17.266", "N 1.624 0.020 18.145", "Ga 1.624 3.325 18.156", "N 1.624 2.664 19.996", "Ga 1.624 0.683 19.984", "N 0.001 0.020 20.870", "Ga 0.001 3.326 20.882", "N 0.001 2.664 22.720", "Ga 0.001 0.683 22.707", "N 1.624 0.020 23.594", "Ga 1.624 3.327 23.607", "N 1.624 2.664 25.444", "Ga 1.624 0.683 25.432", "N 0.001 0.020 26.318", "Ga 0.001 3.327 26.331", "N 0.001 2.664 28.168", "Ga 0.001 0.683 28.156", "N 1.624 0.020 29.043", "Ga 1.624 3.327 29.055", "N 1.624 2.664 30.892", "Ga 1.624 0.683 30.880", "N 0.001 0.020 31.767", "Ga 0.001 3.327 31.779", "N 0.001 2.664 33.617", "Ga 0.001 0.683 33.604", "N 1.624 0.020 34.491", "Ga 1.624 3.327 34.503", "N 1.624 2.664 36.341", "Ga 1.624 0.682 36.329", "N 0.001 0.020 37.215", "Ga 0.001 3.327 37.227", "N 0.001 2.664 39.066", "Ga 0.001 0.681 39.055", "N 1.624 0.021 39.938", "Ga 1.624 3.331 39.945", "N 1.624 2.654 41.787", "Ga 1.624 0.685 41.785", "N 0.001 0.028 42.626", "Ga 0.001 3.316 42.635", "Ga 0.001 -0.024 44.576", "N 0.001 3.264 44.586", "Ga 1.624 2.607 45.426", "N 1.624 0.638 45.424", "Ga 1.624 -0.040 47.267", "N 1.624 3.271 47.273", "Ga 0.001 2.611 48.157", "N 0.001 0.628 48.146", "Ga 0.001 -0.036 49.985", "N 0.001 3.272 49.997", "Ga 1.624 2.609 50.883", "N 1.624 0.628 50.870", "Ga 1.624 -0.035 52.708", "N 1.624 3.272 52.720", "Ga 0.001 2.609 53.607", "N 0.001 0.628 53.595", "Ga 0.001 -0.035 55.432", "N 0.001 3.272 55.445", "Ga 1.624 2.609 56.332", "N 1.624 0.628 56.319", "Ga 1.624 -0.035 58.156", "N 1.624 3.272 58.169", "Ga 0.001 2.609 59.056", "N 0.001 0.628 59.043"]}, "run_times": ["r²SCAN relaxation of the perfect crystal, in the DFT code (4 atoms): 12 s on 8 vCPUs (AMD EPYC).", "a search of a boundary's structures on the learned potential PET-MAD (88 atoms): 112 s on 16 vCPUs (AMD EPYC).", "r²SCAN relaxation of a fault, with single points of it and of the perfect crystal, in the DFT code, in which at least one calculation stopped for want of memory (88 atoms): 1,019 s on 16 vCPUs (AMD EPYC).", "r²SCAN relaxation of a fault under its strain or carriers, with single points of it and of the perfect crystal, in the DFT code (88 atoms): 922 s on 16 vCPUs (AMD EPYC).", "HSE06 single points on r²SCAN's structures, in the DFT code (88 atoms): 865 s on 32 vCPUs (AMD EPYC).", "PBEsol search for the perfect crystal's volume, in the DFT code (4 atoms): 4 s on 8 vCPUs (AMD EPYC).", "PBEsol single points on r²SCAN's structures, in the DFT code (88 atoms): 130 s on 32 vCPUs (AMD EPYC).", "PBEsol single points on r²SCAN's structures, in the DFT code (88 atoms): 288 s on 16 vCPUs (Intel Xeon).", "LDA search for the perfect crystal's volume, in the DFT code (4 atoms): 4 s on 8 vCPUs (AMD EPYC).", "LDA single points on r²SCAN's structures, in the DFT code (88 atoms): 116 s on 32 vCPUs (AMD EPYC).", "LDA single points on r²SCAN's structures, in the DFT code (88 atoms): 174 s on 16 vCPUs (AMD EPYC).", "TASK single points on r²SCAN's structures, in the DFT code, 2 runs (88 atoms): 145 to 874 s each on 16 vCPUs (AMD EPYC, Intel Xeon)."]}